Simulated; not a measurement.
{"title": "On β-ZrF₄(100) with one added ZrF₄ unit, one Zr atom takes 3 H in exchange for the surface's halide", "sort": "ligand exchange", "process": "A model of a step in thermal atomic layer etching. Materials and reagents are varied systematically, so this pair needn't be a known or workable etch.", "surface": "β-ZrF₄(100) with one added ZrF₄ unit. The reacting atom is the added Zr. As prepared it has 6 F as neighbours, of which 2 F are terminal. But the starting surface here is a rebuilt form that a search found, 0.06 eV below the prepared one in r²SCAN+rVV10, in which the Zr atom has 6 F as neighbours.", "notation": "Each energy is that of its equation's right side less the left, so it's negative where energy is released. What isn't in square brackets is a gas.", "series": [{"series": "On fluorides and fluorinated surfaces, a metal atom takes 3 H in exchange for the surface's halide", "what_changes": "the surface", "here": "β-ZrF₄(100) with one added ZrF₄ unit"}, {"series": "On surfaces of ZrF₄, a metal atom takes 3 H in exchange for the surface's halide", "what_changes": "the face or the site", "here": "β-ZrF₄(100) with one added ZrF₄ unit"}, {"series": "On β-ZrF₄(100) with one added ZrF₄ unit, one Zr atom takes 3 of an anionic ligand in exchange for the surface's halide", "what_changes": "the ligand", "here": "H"}, {"series": "On β-ZrF₄(100) with one added ZrF₄ unit, one Zr atom takes one H after another", "what_changes": "their number", "here": 3}], "method": {"slab": "The slab was cut from the crystal, at r²SCAN+rVV10's lattice, as a stoichiometric and nonpolar one whose ending the learned potential PET-MAD chose. Both its sides were relaxed in r²SCAN+rVV10 before its lowest atoms were held. One formula unit was then put on top, in the lowest place that the potential found, as a model of a rough surface. A search with that potential then led to a lower form of its top, which DFT confirmed and relaxed. For this record DFT relaxed all but the 54 held atoms of the slab's 165 (Zr₃₃F₁₃₂), in a periodic cell of 12.59 by 12.59 Å at 75° (1.54 nm²) that is 35 Å high.", "dft": "Plane-wave PAW DFT in our DFT code, with a cutoff of 570 eV (around which the plane waves fade out), the Γ point alone, Gaussian smearing of 0.02 eV and a dipole correction. Each gas is one molecule in a box, at the same cutoff. Structures were converged on r²SCAN+rVV10's own forces, to 0.03 eV/Å unless a doubt says otherwise, by our optimiser, in which a learned potential only chooses the next point. Each energy is then a single point with a search for lower electronic states, magnetic ones included. The values in HSE06-D3(BJ), rev-vdW-DF2, RPBE and ωB97M-V are such single points on r²SCAN+rVV10's structures, and not those methods' own minima or saddles. RPBE has no dispersion term, so can put a state that dispersion binds, as it does a large adsorbed molecule, far too high.", "search": "Each changed surface was searched with the potential PET-MAD-S 1.6, learned from r²SCAN without spin, with D3(BJ) added, in 432 to 528 relaxations from random starts, short hot dynamics, ligands placed anew and hops of anions. Only forms in which every ligand is whole and bonded to the reacting atom, and no other metal atom has moved by over 1.6 Å, were counted. Those counts include a deeper search, from new starts and with more moves of anions, for the surface with 2 H on its Zr atom and 2 F fewer, the surface with 3 H on its Zr atom and 3 F fewer and the surface without its Zr atom and 4 F. For the surface with 3 H on its Zr atom and 3 F fewer, DFT also relaxed a form that was found from another start, or on the matching slab of Hf. The vacancy was also searched without the limit on moves, which gained 0.1 eV at most. More starts were then made from these states' forms and their relatives' (with other ligands, or more or fewer, on this slab or a like one), and most were first relaxed and ranked with a second learned potential. Such a start led DFT to the given form of [the starting surface], [the surface with 2 H on its Zr atom and 2 F fewer] and [the surface with 3 H on its Zr atom and 3 F fewer]. This record's counts and times leave out that ranking, and the starts that weren't kept. Molecules' shapes and spins were searched with the learned potential OrbMol-v2. DFT relaxed the lowest one or few of each, and its own lowest is given. A lower form may exist.", "crystal": "The bulk crystal is ZrF₄ in the space group C2/c, relaxed in r²SCAN+rVV10, with a 3×3×4 mesh of k-points."}, "known_errors": ["This sort missed our check against the temperatures at which chlorosilanes and TiCl₄ begin to etch fluoride powders, which tests only an order. Over 17 cases, the energy of an atom's whole removal from one flat face in r²SCAN+rVV10 put 28 of 38 like pairs (74%) in the measured order, where the mark was 75% and chance gives 50%. Those cases rest on seven slabs, and no other ligand or sort of surface was tested.", "A search with twice the effort and another seed led DFT to a form of one of the changed surfaces over 0.1 eV lower in 11 of 46 repeated cases (by up to 1.33 eV). Those repeats were made without any deeper search. On halides, slabs with 1.5 to 2.1 times the atoms changed 12 cases' energies by 0.076 eV on average (2.1% of their mean size), and by at most 0.22. VASP, on the same structures and where it found the same total moments, changed 26 cases' energies by 0.035 eV on average (1.3% of their mean size), and by at most 0.18. A finer k-mesh changed 24 cases' energies by 0.007 eV on average (0.2% of their mean size), and by at most 0.08.", "With two or more ligands on the atom, one search alone can miss a far lower form. ", "Molecules and crystals passed our check of the changes between like cases, against measured or tabulated enthalpies, which include the vibrations that these energies lack. r²SCAN+rVV10's mean errors, with their shares of the enthalpies' mean size, were 0.17 eV (5%) for 19 sublimations of halides, 0.10 eV (9%) for 13 gaseous dimers and adducts, 0.31 eV (33%) for 9 gas reactions that each exchange two to four F for Cl (half of it from InF₃ alone) and 0.33 eV (35%) for 4 reactions that form gaseous acetylacetonates. In the first two groups its values mostly lie above the enthalpies. On r²SCAN+rVV10's structures the four shares were 4, 8, 50 and 52% in HSE06-D3(BJ); 11, 10, 39 and 46% in rev-vdW-DF2; 43, 42, 41 and 53% in RPBE; 4, 5, 35 and 24% in ωB97M-V.", "Energies are electronic ones, extrapolated to no smearing, with no zero-point, thermal or entropy terms and no spin–orbit coupling. They hold for this slab and coverage, and the slab's size wasn't varied for this case.", "These are differences between minima. No barrier was calculated, nor any decomposition of the ligands, and each gas is the one written molecule, though some would condense or form larger ones."], "values": [{"quantity": "energy to take up the last ligand from its acid", "definition": "[the surface with 2 H on its Zr atom and 2 F fewer] + H₂ → [the surface with 3 H on its Zr atom and 3 F fewer] + HF", "eV": {"r²SCAN+rVV10": 1.83, "HSE06-D3(BJ)": 1.47, "rev-vdW-DF2": 1.62, "RPBE": 1.24, "ωB97M-V": 1.73}, "agreement": "The 4 methods with dispersion agree on the sign, and span 0.36 eV, or 20% of r²SCAN+rVV10's value. RPBE, without dispersion, has the same sign as r²SCAN+rVV10."}, {"quantity": "energy for the atom to leave with its ligands", "definition": "[the surface with 3 H on its Zr atom and 3 F fewer] → [the surface without its Zr atom and 4 F] + ZrH₃F", "eV": {"r²SCAN+rVV10": 3.31, "HSE06-D3(BJ)": 3.19, "rev-vdW-DF2": 2.89, "RPBE": 1.64, "ωB97M-V": 3.11}, "agreement": "The 4 methods with dispersion agree on the sign, and span 0.42 eV, or 13% of r²SCAN+rVV10's value. RPBE, without dispersion, has the same sign as r²SCAN+rVV10."}, {"quantity": "energy for the atom to leave as its plain halide", "definition": "[the starting surface] → [the surface without its Zr atom and 4 F] + ZrF₄", "eV": {"r²SCAN+rVV10": 2.1, "HSE06-D3(BJ)": 1.54, "rev-vdW-DF2": 1.21, "RPBE": -0.87, "ωB97M-V": 2.12}, "agreement": "The 4 methods with dispersion agree on the sign, and span 0.91 eV, or 43% of r²SCAN+rVV10's value. RPBE, without dispersion, has the opposite sign to r²SCAN+rVV10."}, {"quantity": "energy of the whole removal from this site", "definition": "[the starting surface] + 3 H₂ → [the surface without its Zr atom and 4 F] + ZrH₃F + 3 HF", "eV": {"r²SCAN+rVV10": 9.2, "HSE06-D3(BJ)": 8.09, "rev-vdW-DF2": 8.21, "RPBE": 5.81, "ωB97M-V": 8.84}, "agreement": "The 4 methods with dispersion agree on the sign, and span 1.11 eV, or 12% of r²SCAN+rVV10's value. RPBE, without dispersion, has the same sign as r²SCAN+rVV10."}, {"quantity": "energy of the whole removal from the bulk crystal", "definition": "[one Zr atom's share of the bulk crystal] + 3 H₂ → ZrH₃F + 3 HF", "eV": {"r²SCAN+rVV10": 9.7, "HSE06-D3(BJ)": 8.84, "rev-vdW-DF2": 8.89, "RPBE": 7.06, "ωB97M-V": 9.34}, "agreement": "The 4 methods with dispersion agree on the sign, and span 0.86 eV, or 9% of r²SCAN+rVV10's value. RPBE, without dispersion, has the same sign as r²SCAN+rVV10."}, {"quantity": "energy to take up the last ligand from another reagent", "definition": "[the surface with 2 H on its Zr atom and 2 F fewer] + SiH₄ → [the surface with 3 H on its Zr atom and 3 F fewer] + SiH₃F", "eV": {"r²SCAN+rVV10": 0.67, "HSE06-D3(BJ)": 0.47, "rev-vdW-DF2": 0.52, "RPBE": 0.27, "ωB97M-V": 0.63}, "agreement": "The 4 methods with dispersion agree on the sign, and span 0.20 eV, or 30% of r²SCAN+rVV10's value. RPBE, without dispersion, has the same sign as r²SCAN+rVV10."}, {"quantity": "energy of the whole removal from this site by that reagent", "definition": "[the starting surface] + 3 SiH₄ → [the surface without its Zr atom and 4 F] + ZrH₃F + 3 SiH₃F", "eV": {"r²SCAN+rVV10": 5.73, "HSE06-D3(BJ)": 5.09, "rev-vdW-DF2": 4.91, "RPBE": 2.89, "ωB97M-V": 5.53}, "agreement": "The 4 methods with dispersion agree on the sign, and span 0.82 eV, or 14% of r²SCAN+rVV10's value. RPBE, without dispersion, has the same sign as r²SCAN+rVV10."}], "notes": ["HSE06-D3(BJ), rev-vdW-DF2 and above all RPBE put the prepared surface below the rebuilt one, which shifts their values wherever only one side is rebuilt.", "In the search for the surface with 2 H on its Zr atom and 2 F fewer, the learned potential met a form 3.95 eV below the given one, in which a ligand broke up or bonded to another atom than a metal's, and which DFT didn't calculate. That potential is unreliable where electrons pass to such a metal: it put a hydride on ZrF₄ 2.2 eV lower with its H moved to an F, which in r²SCAN+rVV10 is 2.7 eV higher.", "With 2 H, a form with a ligand on a neighbouring atom may lie lower.", "With 2 H, the Zr atom has moved 2.8 Å from its place in the rebuilt surface.", "In the search for the surface with 3 H on its Zr atom and 3 F fewer, the learned potential met a form 3.67 eV below the given one, in which a ligand broke up or bonded to another atom than a metal's, and which DFT didn't calculate. That potential is unreliable where electrons pass to such a metal: it put a hydride on ZrF₄ 2.2 eV lower with its H moved to an F, which in r²SCAN+rVV10 is 2.7 eV higher.", "With 3 H, a form with a ligand on a neighbouring atom may lie lower.", "With 3 H, 1 H lies under the surface, and no way there was calculated. So that state's energy isn't that of binding on top.", "With 3 H, the Zr atom has moved 2.8 Å from its place in the rebuilt surface."], "states": {"about": "All of these are r²SCAN+rVV10's, unless a key names another method. An atom's number is its place in the cell, and a bonded neighbour is any atom within about 1.3 times the sum of the covalent radii. A slab's gap and edges are those of the whole thin slab at its k-points, surface states and underside included, so they aren't the material's own. Where a molecule has no bound empty level, its LUMO is a state of its box. The dipole is the whole cell's, and is positive where its positive end is on top. Numbers differ from state to state. Positions are those of the reacting atom, its ligands and their bonded neighbours, or of the atoms around a vacancy, with the vacuum along +z.", "each": [{"state": "the starting surface", "formula": "Zr₃₃F₁₃₂", "other_starts_relaxed_by_dft_lie_higher_by_eV": [0.06], "bonded_neighbours_Å": {"Zr161": "F164 1.88, F146 2.00, F165 2.04, F162 2.07, F141 2.07, F163 2.08"}, "bonds_that_tie_it_to_the_surface_Å": {"Zr161": [2.0, 2.04, 2.07, 2.07, 2.08]}, "bader_charges_e": {"Zr161": 2.88}, "gap_eV": {"r²SCAN+rVV10": 5.35, "HSE06-D3(BJ)": 6.89}, "band_edges_from_the_vacuum_eV": {"r²SCAN+rVV10": {"highest_filled": -10.2, "lowest_empty": -4.84}, "HSE06-D3(BJ)": {"highest_filled": -11.37, "lowest_empty": -4.48}}, "dipole_e_Å": 0.36, "positions_Å": "F141 9.02 8.54 17.37; F146 10.94 7.50 18.76; Zr161 9.47 8.69 19.39; F162 7.69 9.72 19.18; F163 10.50 10.39 18.79; F164 9.75 8.88 21.24; F165 8.31 7.00 19.41"}, {"state": "the surface with 2 H on its Zr atom and 2 F fewer", "formula": "Zr₃₃H₂F₁₃₀", "other_starts_relaxed_by_dft_lie_higher_by_eV": [0.08, 0.26, 0.3, 0.32, 0.53, 0.56, 0.57], "bonded_neighbours_Å": {"Zr161": "F163 1.88, F162 2.10, F149 2.11, F146 2.14, F126 2.20, H165 1.95, H164 1.97"}, "bonds_that_tie_it_to_the_surface_Å": {"Zr161": [2.1, 2.11, 2.14, 2.2]}, "ligands'_bonds_to_metal_atoms_Å": ["H: H164–Zr23 1.97, H164–Zr161 1.97", "H: H165–Zr23 2.08, H165–Zr161 1.95"], "rise_from_its_starting_place_Å": -0.03, "bader_charges_e": {"Zr161": 2.62, "H164": -0.49, "H165": -0.47, "sum over the ligands": -0.96}, "gap_eV": {"r²SCAN+rVV10": 3.66, "HSE06-D3(BJ)": 4.65}, "dipole_e_Å": 0.22}, {"state": "the surface with 3 H on its Zr atom and 3 F fewer", "formula": "Zr₃₃H₃F₁₂₉", "other_starts_relaxed_by_dft_lie_higher_by_eV": [0.29, 0.34, 0.56, 0.63, 0.69, 0.73, 0.86], "bonded_neighbours_Å": {"Zr161": "F162 1.89, F149 2.10, F126 2.11, F146 2.14, H165 1.95, H163 1.95, H164 2.04"}, "bonds_that_tie_it_to_the_surface_Å": {"Zr161": [2.1, 2.11, 2.14]}, "ligands'_bonds_to_metal_atoms_Å": ["H: H163–Zr23 1.95, H163–Zr161 1.95", "H: H164–Zr23 1.99, H164–Zr161 2.04", "H: H165–Zr23 2.03, H165–Zr161 1.95"], "rise_from_its_starting_place_Å": -0.05, "bader_charges_e": {"Zr161": 2.57, "H163": -0.49, "H164": -0.55, "H165": -0.47, "sum over the ligands": -1.5}, "gap_eV": {"r²SCAN+rVV10": 3.65, "HSE06-D3(BJ)": 4.64}, "band_edges_from_the_vacuum_eV": {"r²SCAN+rVV10": {"highest_filled": -8.69, "lowest_empty": -5.04}, "HSE06-D3(BJ)": {"highest_filled": -9.32, "lowest_empty": -4.68}}, "dipole_e_Å": 0.21, "positions_Å": "Zr23 11.23 11.27 16.97; F126 14.03 10.43 19.12; F146 11.16 7.72 18.65; F149 13.48 8.01 18.65; Zr161 12.16 9.49 19.33; F162 11.60 9.63 21.13; H163 11.91 11.35 18.80; H164 12.14 9.52 17.30; H165 10.52 10.07 18.45"}, {"state": "H₂", "formula": "H₂", "bonded_neighbours_Å": {"H1": "H2 0.74"}, "bader_charges_e": {"H1": 0.0, "H2": 0.0}}, {"state": "HF", "formula": "HF", "bonded_neighbours_Å": {"H1": "F2 0.92"}, "bader_charges_e": {"H1": 0.72, "F2": -0.72}}, {"state": "the surface without its Zr atom and 4 F", "formula": "Zr₃₂F₁₂₈", "other_starts_relaxed_by_dft_lie_higher_by_eV": [0.28], "bonded_neighbours_Å": {"F141": "Zr21 1.88", "F160": "Zr23 1.87", "Zr21": "F141 1.88, F142 1.91, F114 2.12, F111 2.14, F127 2.17, F110 2.21, F128 2.25", "Zr30": "F147 1.87, F128 2.02, F117 2.04, F134 2.04, F139 2.05, F109 2.12", "Zr26": "F148 1.87, F118 2.07, F122 2.08, F120 2.08, F125 2.10, F126 2.15, F121 2.20", "Zr22": "8 F at 2.07 to 2.14"}, "gap_eV": {"r²SCAN+rVV10": 5.56, "HSE06-D3(BJ)": 7.06}, "dipole_e_Å": 0.02, "positions_Å": "Zr21 5.99 9.62 17.95; Zr22 8.85 8.41 15.14; Zr26 12.36 7.21 17.04; Zr30 7.30 5.73 17.91; F141 6.92 10.15 19.50; F160 11.33 11.30 18.92"}, {"state": "ZrH₃F", "formula": "ZrH₃F", "bonded_neighbours_Å": {"Zr1": "H3 1.85, H2 1.85, H4 1.85, F5 1.87"}, "bader_charges_e": {"Zr1": 2.3, "H2": -0.55, "H3": -0.55, "H4": -0.55, "F5": -0.67}, "homo_lumo_gap_eV": {"r²SCAN+rVV10": 4.48, "HSE06-D3(BJ)": 5.48}, "positions_Å": "Zr1 8.16 8.22 8.27; H2 6.67 7.90 9.31; H3 9.08 6.65 7.92; H4 7.71 9.09 6.70; F5 9.30 9.34 9.24"}, {"state": "ZrF₄", "formula": "ZrF₄", "bonded_neighbours_Å": {"Zr1": "F5 1.90, F3 1.90, F2 1.90, F4 1.90"}, "bader_charges_e": {"Zr1": 2.75, "F5": -0.69}}, {"state": "SiH₄", "formula": "SiH₄", "bonded_neighbours_Å": {"Si1": "H2 1.48, H4 1.48, H3 1.48, H5 1.48"}, "bader_charges_e": {"Si1": 2.77, "H5": -0.69}}, {"state": "SiH₃F", "formula": "SiH₃F", "bonded_neighbours_Å": {"Si1": "H3 1.48, H2 1.48, H4 1.48, F5 1.60"}, "bader_charges_e": {"Si1": 2.96, "H4": -0.7, "F5": -0.87}}]}, "run_times": ["r²SCAN+rVV10 relaxation in our DFT code, with the learned potential PET-MAD choosing the steps, 22 runs (160 to 165 atoms): 61 to 503 s each on 16 vCPUs (AMD EPYC, AMD EPYC 9755, Intel Xeon, Intel Xeon Platinum 8488C).", "r²SCAN+rVV10 single point in our DFT code, with a search for lower electronic states, 22 runs (160 to 165 atoms): 142 to 535 s each on 16 vCPUs (AMD EPYC, AMD EPYC 9755, Intel Xeon, Intel Xeon 6975P-C).", "search for low forms with the learned potential PET-MAD and D3(BJ), 9 runs (160 to 165 atoms): 1,914 to 5,832 s each on 16 vCPUs (AMD EPYC, Intel Xeon).", "search for low forms with the learned potential PET-MAD and D3(BJ) (165 atoms): 3,458 s on 32 vCPUs (AMD EPYC).", "rev-vdW-DF2 single point in our DFT code, with a search for lower electronic states, 5 runs (160 to 165 atoms): 96 to 220 s each on 16 vCPUs (AMD EPYC, AMD EPYC 9755).", "RPBE single point in our DFT code, with a search for lower electronic states, 5 runs (160 to 165 atoms): 77 to 146 s each on 16 vCPUs (AMD EPYC, AMD EPYC 9755).", "HSE06-D3(BJ) single point in our DFT code, with a search for lower electronic states, 3 runs (165 atoms): 23 to 25 s each on one H100.", "ωB97M-V single point in our DFT code, with a search for lower electronic states, 3 runs (165 atoms): 71 to 79 s each on one H100.", "search for a molecule's low forms with the learned potential OrbMol-v2, 6 runs (2 to 5 atoms): 13 to 22 s each on 8 vCPUs (AMD EPYC, Intel Xeon).", "r²SCAN+rVV10 relaxation of a molecule in our DFT code, with the learned potential OrbMol-v2 choosing the steps, 6 runs (2 to 5 atoms): 10 to 53 s each on 16 vCPUs (AMD EPYC, Intel Xeon).", "r²SCAN+rVV10 single point of a molecule in our DFT code, with a search for lower electronic states, 6 runs (2 to 5 atoms): 32 to 92 s each on 8 vCPUs (AMD EPYC, AMD EPYC 9755).", "rev-vdW-DF2 single point of a molecule in our DFT code, with a search for lower electronic states, 6 runs (2 to 5 atoms): 16 to 176 s each on 8 vCPUs (AMD EPYC, Intel Xeon).", "RPBE single point of a molecule in our DFT code, with a search for lower electronic states, 6 runs (2 to 5 atoms): 8 to 128 s each on 8 vCPUs (AMD EPYC, Intel Xeon).", "HSE06-D3(BJ) single point of a molecule in our DFT code, with a search for lower electronic states, 5 runs (2 to 5 atoms): 19 to 174 s each on 8 vCPUs (AMD EPYC, Intel Xeon).", "ωB97M-V single point of a molecule in our DFT code, with a search for lower electronic states, 5 runs (2 to 5 atoms): 66 to 295 s each on 8 vCPUs (AMD EPYC, Intel Xeon).", "HSE06-D3(BJ) single point in our DFT code, with a search for lower electronic states, 2 runs (160 atoms): 21 to 22 s each on one H200.", "ωB97M-V single point in our DFT code, with a search for lower electronic states, 2 runs (160 atoms): 59 to 61 s each on one H200.", "HSE06-D3(BJ) single point of a molecule in our DFT code, with a search for lower electronic states (5 atoms): 12 s on one H200.", "ωB97M-V single point of a molecule in our DFT code, with a search for lower electronic states (5 atoms): 14 s on one H200.", "r²SCAN+rVV10 single point of the bulk crystal in our DFT code, with a search for lower electronic states (30 atoms): 18 s on 16 vCPUs (AMD EPYC).", "rev-vdW-DF2 single point of the bulk crystal in our DFT code, with a search for lower electronic states (30 atoms): 11 s on 16 vCPUs (AMD EPYC).", "RPBE single point of the bulk crystal in our DFT code, with a search for lower electronic states (30 atoms): 10 s on 16 vCPUs (AMD EPYC).", "HSE06-D3(BJ) single point of the bulk crystal in our DFT code, with a search for lower electronic states (30 atoms): 23 s on one H200.", "ωB97M-V single point of the bulk crystal in our DFT code, with a search for lower electronic states (30 atoms): 36 s on one H200."]}